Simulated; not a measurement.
{"formula": "Tl2MgSnO6", "space_group": "R3", "property": "spin–orbit splittings at the band edges", "method": {"name": "r²SCAN with spin–orbit coupling", "program": "dft", "known_error": "In our tests on 11 semiconductors with no atom heavier than tellurium, r²SCAN's split-off energies were typically 5% under the measured ones (in Carrier and Wei, arXiv:cond-mat/0403409), while its gaps are usually too narrow, and its spin splittings have had only one test against measurement (Sakano et al., arXiv:1205.3005)."}, "notes": ["The bands, and so the gap, were made self-consistent with spin–orbit coupling, with no atom moved.", "Coordinates of k are in the reciprocal axes of the conventional cell.", "The remaining notes are on the crystal's structure and ground state.", "The gap of an oxide of Zn, Cd, In or tetravalent Sn in r²SCAN is often half the real one."], "caution": "Some of these results are doubtful; see the notes after them.", "structure": {"cell": {"a": 5.507, "c": 14.257}, "sites": [["Tl", "3a", 0, 0, 0], ["Tl", "3a", 0, 0, 0.5003], ["Mg", "3a", 0, 0, 0.2248], ["Sn", "3a", 0, 0, 0.7228], ["O", "9b", 0.0573, 0.3472, 0.7949], ["O", "9b", 0.0599, 0.7049, 0.2958]], "relaxed_in": "r²SCAN", "starting_structure": "a calculated one from the Alexandria database"}, "values": {"r²SCAN_gap_without_the_coupling_eV": 1.04, "r²SCAN_gap_with_the_coupling_eV": 1.01, "valence_top_at": "near k = (0, 0, 0.25)", "conduction_bottom_at": "Γ", "valence_spin_splitting_meV": 22, "valence_spin_splitting_coefficient_α_eV_Å": 0.11, "conduction_spin_splitting_meV": 0, "conduction_spin_splitting_coefficient_α_eV_Å": 0.05}, "ground_state": {"method": "r²SCAN", "program": "dft", "energy_above_hull_meV_per_atom": 15, "magnetic_order": "none"}, "notes_on_the_results": {"notes": ["r²SCAN's gap with the coupling, 1.01 eV, is well under HSE06's with spin–orbit coupling, 1.86, which can make the spin splittings many times too large.", "Without the coupling, neither edge is a threefold level that lies clear of the other bands, so no split-off energy is given.", "Spins at the valence edge: the band's two branches lie 22 meV apart. The edge lies 0.110 Å⁻¹ from Γ, where time reversal makes them meet, and 4.6 meV higher than the band there. Near Γ they part by 2αk, with a linear coefficient α of 0.11 eV Å along [0 0 1] and next to nothing across it. The spins keep mostly to one axis, along [0 0 1]. Their component along it makes up 100% of their squared length, with each direction of k weighted by its splitting squared. But the spin–orbit field that splits the branches keeps less to one axis than the spins do, since they follow it more fully along some axes than along others. The field's share, which is the largest α² over the sum of α² along α's three principal axes, is 88%, and counts as the overall share. Rashba's pattern makes up 0% of the spins' squared length, with the same weights.", "Spins at the conduction edge: the band's two branches lie within 1 meV of each other. Near Γ they part by 2αk, with a linear coefficient α of 0.05 eV Å across [0 0 1] and next to nothing along it. The spins circle round the point at right angles to k, in Rashba's pattern. Their component along any one axis makes up at most 50% of their squared length, with each direction of k weighted by its splitting squared. Rashba's pattern makes up 100% of the spins' squared length, with the same weights."]}, "run_times": {"this_property": ["r²SCAN+SOC single point with band energies (10 atoms, 4×4×4 k-mesh, with a search for the band edges over many further k-points): 8 s on 16 vCPUs (Intel Xeon)."]}}